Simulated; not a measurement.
{"what": "the Si 2p and Ge 2p XPS lines at a defect", "defect": "a vacancy of Ge", "place": "0.7 Å into the Si₀.₇₅Ge₀.₂₅ from interface 1, the (001) interface of Si₀.₇₅Ge₀.₂₅ under Si", "stack": "Si₀.₇₅Ge₀.₂₅ on Si(001)", "series": ["XPS lines: the Ge vacancy in a stack of Si₀.₇₅Ge₀.₂₅ on Si(001), by its depth at interface 1, the (001) interface of Si₀.₇₅Ge₀.₂₅ under Si"], "model": "The clean cell has 240 atoms and is 12.2 × 12.2 Å in the plane. It repeats 17 Å of Si₀.₇₅Ge₀.₂₅ and 16 Å of Si, with no vacuum. The cell is a coherent (001) superlattice of 17 Å of Si₀.₇₅Ge₀.₂₅ and 16 Å of Si, with Si's r²SCAN lattice constant in the plane (a = 5.444 Å). The Si₀.₇₅Ge₀.₂₅ is compressed by 0.9%. The alloy is quasi-random, with nearly its mean composition in each plane, and its band edges are those of a small cell that was chosen to match larger random ones'. It was built from the ideal lattices, and r²SCAN relaxed its atoms and, with the alloy ordered, its period.", "method": "XPS binding energies by ΔSCF in VASP 6.6.1, with plane waves to 420 eV and PAW potentials, in the screened hybrid HSE06, the meta-GGA r²SCAN and the GGA PBEsol, each self-consistent. A binding energy is the total energy with one core electron taken from one atom, less the ground state's, with the atoms held. The valence electrons relax about the hole. The hole is spherical and has no spin, and the other core electrons are frozen, so there are no multiplets, spin–orbit splittings, satellites or widths. The structures were relaxed beforehand in our DFT code's HSE06. The runs have the one k-point (¼, ¼, ¼). The electron leaves the cell, and the hole's periodic images are removed by this study's own solution of Komsa and Pasquarello's model, with the layers' calculated optical permittivities. That leaves a lone hole at its nearest interface, with the thick layer on each side going on for ever, and with any layer of under 8.5 Å between them as it is. No layer has free carriers. The defect has the lowest form that a search found near its site, from starts that were built by rule or proposed by learned potentials. It's named as it was built, and its bonds show what it became. Only a few of the added and near atoms have a hole. Most near ones were picked for a bond to an added atom or for the largest change of their potential in our DFT code, so they aren't typical. Each charge has the spin that a search for lower electronic states found in our DFT code, and keeps it with the hole. Of the charges that stayed at the defect, those given are up to three that HSE06 has lowest as the Fermi level crosses the gap of Si₀.₇₅Ge₀.₂₅, with the one at its top, and the neutral one of a bare O vacancy. None under −4 was tried, and those over +4 only for some impurities and added protons. The defect's own images are removed by that model too, with static permittivities, and its cell is lined up with the clean stack at the far atoms. The PAW files are Ge_d_GW and Si_GW. VASP's warning from BRMIX comes once, as a charged cell's run starts from neutral atoms' densities, and is harmless there. Where mixing didn't settle, a run went on by direct minimisation, and any error from FEXCP is that first try's.", "known_errors": "Against measurements, this study's HSE06 values (r²SCAN's at metals) were off on average by 0.32 eV (28.4%) in 55 shifts of atoms at interfaces or defects (with the right sign in 50 of the 51 of 0.3 eV or more), 0.33 eV (12.1%) in 16 shifts between layers (with the right sign in 16 of the 16 of 0.3 eV or more) and 0.42 eV (42% of a typical shift of 1 eV) in 38 lines counted from another element's or from a metal's Fermi level. Our marks are 25% with nine right signs in ten for each of the first two groups, and 0.5 eV for the third. By those, the first misses. Without GeO₂'s values, whose miss led us to change Ge's PAW file, the first group was 0.29 eV (26.6%) off, and the first misses. 49 more measured values have no calculated one. A measured peak's assignment to a bonding is itself often inferred, and some were measured on another shell, as Ga's and Ge's 3d. Of the shifts in the first two groups, Si's 36 were 0.20 eV (10.8%) off; Ge's 5 were 0.70 eV (39%) off, too small. As a test of the frozen core, HSE06's shifts between gas molecules were set against all-electron ΔSCF in PySCF: Si 2p was, on average over 5 shifts, 0.26 eV (12%) too large; Ge 2p was, on average over 4 shifts, 0.04 eV (1%) too large. In r²SCAN, a cell of twice the area moved six shifts in three clean stacks by up to 0.04 eV (4% of a shift of 1 eV), and a 4 × 4 mesh of k-points by up to 0.01. A shift between two layers includes this model's interface dipole. Its error can only be judged from the band offsets, which have the functional's own error too. In our DFT code's HSE06 its barrier for holes from Si₀.₇₅Ge₀.₂₅ into Si, as a mean over its interfaces, is 0.04 eV (21%) over the median of 4 laboratories' measurements. Over this study's defects the size checks average 0.02, 0.03 and 0.07 eV at charges 0, ±1 and ±2 (about 9, 3 and 6% of the initial-state changes), though far-reaching forms have none. At ±3 and ±4, where few have one, the correction for the defect's images averages 0.4 eV (25%). No higher charge has one, so those are the least sure. ", "notes": ["With the defect in charge −1, the defect has rebonded, and left the site at which it was built; Si109 has moved onto the site of Ge111.", "An unpaired electron splits the lines of the atoms that it lies on, and the values are of the mean."], "conventions": "A shift is positive where the binding energy is higher, and counts from a layer's mean line in the clean stack: Si 2p and Ge 2p from that of the Si₀.₇₅Ge₀.₂₅. A mean line is that of the layer's regular inner atoms, with their mean initial state and the mean screening of up to three of them. A shift's initial-state part is that of the core's Kohn–Sham level in the ground state, and its final-state part is the rest, which comes from how the hole is screened. Each binding energy is calculated as a difference from the same line in a gas, and put on an absolute scale by the measured Si 2p at 107.3 eV in SiH₄ (as given in Ozaki, arXiv:1607.05544, 2016). A shift uses no measured value. The valence edge of Si₀.₇₅Ge₀.₂₅ is its bulk's, at the layer's middle in the clean stack, in each functional's own bands, and a crystal's includes spin–orbit coupling. Its distance from this cell's last filled level is our DFT code's, with r²SCAN's for PBEsol. A measurement from the Fermi level is higher by that level's height over the edge. An IAO charge is an atom's charge in our DFT code's intrinsic atomic orbitals, in HSE06, without the hole. Atoms keep their numbers in the clean stack. A depth counts from the plane that divides two layers, which an interface's own atoms can lie on either side of. Interface 1 is the (001) interface of Si₀.₇₅Ge₀.₂₅ under Si. Interface 2 is the (001) interface of Si under Si₀.₇₅Ge₀.₂₅. Added atoms follow the last. A change is an atom's binding energy with the defect, less its own in the clean stack. Places in Å count from the defect's centre, with z across the layers. A size check is what a cell of twice the area, relaxed again, would add to a line's initial-state part, going by the potential at that atom in our DFT code's HSE06. The values don't include it.", "mean_lines_of_the_clean_stack": [{"line": "Si 2p", "layer": "Si₀.₇₅Ge₀.₂₅", "inner_atoms": 60, "of_which_a_hole_counts_in_the_mean": 1, "shift_eV": "the zero", "Si 2p binding energy from the valence edge of Si₀.₇₅Ge₀.₂₅, eV": {"HSE06": 99.37, "r²SCAN": 99.5, "PBEsol": 99.82}, "standard_deviation_of_their_initial_state_shifts_in_PBEsol_eV": 0.05, "slope_of_the_layer's_initial_state_shifts_along_z_in_PBEsol_eV_per_nm": 0.0, "part of the line that is screening by the other layers, in the continuum model, eV": 0.0}, {"line": "Ge 2p", "layer": "Si₀.₇₅Ge₀.₂₅", "inner_atoms": 20, "of_which_a_hole_counts_in_the_mean": 1, "shift_eV": "the zero", "Ge 2p binding energy from the valence edge of Si₀.₇₅Ge₀.₂₅, less that of gaseous GeH₄ from the vacuum, eV": {"HSE06": -7.97, "r²SCAN": -7.83, "PBEsol": -7.58}, "standard_deviation_of_their_initial_state_shifts_in_PBEsol_eV": 0.01, "slope_of_the_layer's_initial_state_shifts_along_z_in_PBEsol_eV_per_nm": 0.0, "part of the line that is screening by the other layers, in the continuum model, eV": 0.0}, {"line": "Si 2p", "layer": "Si", "inner_atoms": 80, "of_which_a_hole_counts_in_the_mean": 1, "shift_eV": {"HSE06": 0.0, "r²SCAN": 0.0, "PBEsol": 0.0}, "Si 2p binding energy from the valence edge of Si₀.₇₅Ge₀.₂₅, eV": {"HSE06": 99.37, "r²SCAN": 99.5, "PBEsol": 99.81}, "standard_deviation_of_their_initial_state_shifts_in_PBEsol_eV": 0.0, "slope_of_the_layer's_initial_state_shifts_along_z_in_PBEsol_eV_per_nm": 0.0, "part of the line that is screening by the other layers, in the continuum model, eV": 0.0}], "the_same_atoms_in_the_clean_stack": [{"atom": "Si101", "place": "2.1 Å into the Si₀.₇₅Ge₀.₂₅ from interface 1", "bonds_angstrom": {"Si96": 2.346, "Si91": 2.348, "Si116": 2.352, "Ge111": 2.392}, "iao_charge": 0.02, "Si 2p shift, eV": {"HSE06": -0.01, "r²SCAN": -0.01, "PBEsol": -0.01}, "parts_of_PBEsol's_shift_eV": {"initial_state": -0.01, "final_state": 0.0}}, {"atom": "Ge99", "place": "3.4 Å into the Si₀.₇₅Ge₀.₂₅ from interface 1", "bonds_angstrom": {"Si109": 2.378, "Si104": 2.382, "Ge84": 2.431, "Ge89": 2.435}, "iao_charge": -0.04, "Ge 2p shift, eV": {"HSE06": -0.01, "r²SCAN": -0.01, "PBEsol": 0.0}, "parts_of_PBEsol's_shift_eV": {"initial_state": 0.0, "final_state": 0.0}}], "with_the_defect": [{"charge": "0", "net_spin_moment_mu_B": 0, "Fermi levels at which our DFT code's HSE06 has it lowest of the charges that stayed at the defect, in eV over the valence edge of Si₀.₇₅Ge₀.₂₅ where that layer comes nearest, in a gap of 0.91 eV": [0.0, 0.16], "place": "0.7 Å into the Si₀.₇₅Ge₀.₂₅ from interface 1", "atoms_with_a_hole": [{"atom": "Si101", "which": "2.1 Å from the defect's centre", "place": "2.1 Å into the Si₀.₇₅Ge₀.₂₅ from interface 1", "bonds_angstrom": {"Si96": 2.352, "Si91": 2.361, "Si116": 2.513}, "bond_angles_degrees": [99, 100, 107], "iao_charge": -0.02, "Si 2p shift, eV": {"HSE06": 0.09, "r²SCAN": -0.04, "PBEsol": -0.04}, "parts_of_PBEsol's_shift_eV": {"initial_state": 0.36, "final_state": -0.4}, "change_eV": {"HSE06": 0.09, "r²SCAN": -0.03, "PBEsol": -0.03}, "parts_of_PBEsol's_change_eV": {"initial_state": 0.37, "final_state": -0.4}, "size_check_eV": 0.0}, {"atom": "Ge99", "which": "3.9 Å from the defect's centre", "place": "3.4 Å into the Si₀.₇₅Ge₀.₂₅ from interface 1", "bonds_angstrom": {"Si104": 2.387, "Si109": 2.401, "Ge89": 2.426, "Ge84": 2.446}, "iao_charge": -0.04, "Ge 2p shift, eV": {"HSE06": -0.09, "r²SCAN": -0.11, "PBEsol": -0.11}, "parts_of_PBEsol's_shift_eV": {"initial_state": -0.04, "final_state": -0.07}, "change_eV": {"HSE06": -0.09, "r²SCAN": -0.1, "PBEsol": -0.1}, "parts_of_PBEsol's_change_eV": {"initial_state": -0.04, "final_state": -0.06}, "size_check_eV": -0.01}], "near_atoms_angstrom": {"Si109": [-0.42, 1.34, -1.42], "Si129": [-1.39, -0.44, 1.44], "Si101": [0.45, -1.38, -1.45], "Si121": [1.4, 0.52, 1.42], "Ge120": [-1.14, 3.35, -0.03], "Si116": [1.14, -3.36, -0.06], "Si117": [3.36, 1.21, 0.04], "Ge119": [-3.41, -1.14, 0.03], "Si136": [2.38, -1.19, 2.74], "Si96": [2.35, -1.13, -2.8], "Si131": [-1.19, -2.39, 2.75], "Ge99": [-2.41, 1.2, -2.75], "Si92": [1.2, 2.39, -2.78], "Si139": [-2.41, 1.23, 2.77], "Si132": [1.17, 2.44, 2.77], "Si91": [-1.21, -2.41, -2.78], "Si125": [-0.6, -4.18, 1.34]}, "PBEsol's initial-state changes of the near atoms' lines, with no hole, eV": {"Si109 2p": 0.42, "Si129 2p": 0.34, "Si101 2p": 0.37, "Si121 2p": 0.37, "Ge120 2p": 0.11, "Si116 2p": 0.3, "Si117 2p": 0.29, "Ge119 2p": 0.1, "Si136 2p": -0.05, "Si96 2p": -0.06, "Si131 2p": -0.05, "Ge99 2p": -0.04, "Si92 2p": -0.04, "Si139 2p": -0.06, "Si132 2p": -0.07, "Si91 2p": -0.05, "Si125 2p": -0.01}}, {"charge": "−1", "net_spin_moment_mu_B": 1, "hirshfeld_spins_in_dft's_HSE06": {"Si92": 0.29, "Ge99": 0.13}, "Fermi levels at which our DFT code's HSE06 has it lowest of the charges that stayed at the defect, in eV over the valence edge of Si₀.₇₅Ge₀.₂₅ where that layer comes nearest, in a gap of 0.91 eV": [0.16, 0.75], "place": "0.7 Å into the Si₀.₇₅Ge₀.₂₅ from interface 1", "new_bonds_angstrom": {"Si101–Si109": 2.5, "Si109–Si121": 2.37, "Si109–Si129": 2.37}, "broken_bonds_angstrom": {"Si92–Si109": 3.55, "Ge99–Si109": 3.39, "Si109–Ge120": 2.85}, "atoms_with_a_hole": [{"atom": "Si101", "which": "2.1 Å from the defect's centre", "place": "2.0 Å into the Si₀.₇₅Ge₀.₂₅ from interface 1", "bonds_angstrom": {"Si96": 2.362, "Si91": 2.367, "Si116": 2.438, "Si109": 2.496}, "iao_charge": 0.01, "Si 2p shift, eV": {"HSE06": -0.06, "r²SCAN": -0.11, "PBEsol": -0.11}, "parts_of_PBEsol's_shift_eV": {"initial_state": 0.02, "final_state": -0.13}, "change_eV": {"HSE06": -0.05, "r²SCAN": -0.1, "PBEsol": -0.1}, "parts_of_PBEsol's_change_eV": {"initial_state": 0.03, "final_state": -0.13}, "size_check_eV": -0.01}, {"atom": "Ge99", "which": "3.6 Å from the defect's centre", "place": "3.3 Å into the Si₀.₇₅Ge₀.₂₅ from interface 1", "bonds_angstrom": {"Ge84": 2.471, "Ge89": 2.472, "Si104": 2.478}, "bond_angles_degrees": [98, 99, 99], "iao_charge": -0.18, "Ge 2p shift, eV": {"HSE06": -0.87, "r²SCAN": -0.87, "PBEsol": -0.75}, "parts_of_PBEsol's_shift_eV": {"initial_state": -0.54, "final_state": -0.21}, "change_eV": {"HSE06": -0.86, "r²SCAN": -0.86, "PBEsol": -0.74}, "parts_of_PBEsol's_change_eV": {"initial_state": -0.54, "final_state": -0.2}, "size_check_eV": -0.01}], "near_atoms_angstrom": {"Si109": [-0.14, 0.45, 0.01], "Si101": [0.5, -1.53, -1.36], "Si129": [-1.83, -0.52, 1.37], "Si121": [1.79, 0.69, 1.36], "Ge120": [-1.06, 3.15, 0.01], "Ge99": [-2.08, 1.37, -2.61], "Si116": [1.14, -3.48, -0.05], "Si92": [1.02, 2.38, -2.74], "Si136": [2.4, -1.17, 2.69], "Si96": [2.35, -1.1, -2.76], "Si131": [-1.23, -2.39, 2.69], "Si117": [3.6, 1.31, -0.01], "Si91": [-1.22, -2.39, -2.75], "Ge119": [-3.65, -1.2, -0.04], "Si132": [1.25, 2.48, 2.78], "Si139": [-2.5, 1.22, 2.78], "Si126": [3.0, -3.0, 1.32]}, "PBEsol's initial-state changes of the near atoms' lines, with no hole, eV": {"Si109 2p": 0.17, "Si101 2p": 0.03, "Si129 2p": -0.27, "Si121 2p": -0.27, "Ge120 2p": -0.08, "Ge99 2p": -0.54, "Si116 2p": 0.02, "Si92 2p": -0.25, "Si136 2p": -0.11, "Si96 2p": -0.19, "Si131 2p": -0.09, "Si117 2p": -0.18, "Si91 2p": -0.2, "Ge119 2p": -0.18, "Si132 2p": -0.25, "Si139 2p": -0.26, "Si126 2p": -0.13}}, {"charge": "−2", "net_spin_moment_mu_B": 0, "Fermi levels at which our DFT code's HSE06 has it lowest of the charges that stayed at the defect, in eV over the valence edge of Si₀.₇₅Ge₀.₂₅ where that layer comes nearest, in a gap of 0.91 eV": [0.76, 0.91], "place": "0.7 Å into the Si₀.₇₅Ge₀.₂₅ from interface 1", "new_bonds_angstrom": {"Si101–Si109": 2.56, "Si109–Si121": 2.54, "Si109–Si129": 2.58}, "broken_bonds_angstrom": {"Si92–Si109": 2.7, "Ge99–Si109": 2.76, "Si109–Ge120": 2.75}, "atoms_with_a_hole": [{"atom": "Si101", "which": "2.1 Å from the defect's centre", "place": "2.1 Å into the Si₀.₇₅Ge₀.₂₅ from interface 1", "bonds_angstrom": {"Si96": 2.343, "Si91": 2.355, "Si116": 2.426, "Si109": 2.555}, "iao_charge": -0.07, "Si 2p shift, eV": {"HSE06": -0.8, "r²SCAN": -0.79, "PBEsol": -0.68}, "parts_of_PBEsol's_shift_eV": {"initial_state": -0.54, "final_state": -0.14}, "change_eV": {"HSE06": -0.8, "r²SCAN": -0.79, "PBEsol": -0.67}, "parts_of_PBEsol's_change_eV": {"initial_state": -0.53, "final_state": -0.14}, "size_check_eV": 0.04}, {"atom": "Ge99", "which": "3.5 Å from the defect's centre", "place": "3.1 Å into the Si₀.₇₅Ge₀.₂₅ from interface 1", "bonds_angstrom": {"Si104": 2.401, "Ge89": 2.461, "Ge84": 2.525}, "bond_angles_degrees": [98, 98, 106], "iao_charge": -0.15, "Ge 2p shift, eV": {"HSE06": -1.0, "r²SCAN": -0.98, "PBEsol": -0.85}, "parts_of_PBEsol's_shift_eV": {"initial_state": -0.7, "final_state": -0.15}, "change_eV": {"HSE06": -0.99, "r²SCAN": -0.97, "PBEsol": -0.85}, "parts_of_PBEsol's_change_eV": {"initial_state": -0.71, "final_state": -0.14}, "size_check_eV": -0.04}], "near_atoms_angstrom": {"Si109": [-0.18, 0.78, -0.6], "Si129": [-1.73, -0.35, 1.14], "Si101": [0.5, -1.55, -1.41], "Si121": [1.66, 0.77, 1.15], "Ge99": [-2.19, 1.13, -2.46], "Ge120": [-1.09, 3.31, 0.0], "Si92": [1.13, 2.18, -2.49], "Si131": [-1.23, -2.24, 2.57], "Si136": [2.34, -1.07, 2.57], "Si116": [1.14, -3.47, -0.08], "Si96": [2.36, -1.19, -2.78], "Ge119": [-3.67, -1.19, -0.01], "Si117": [3.64, 1.32, 0.01], "Si139": [-2.48, 1.26, 2.7], "Si132": [1.22, 2.5, 2.7], "Si91": [-1.2, -2.48, -2.76], "Si141": [0.58, -1.74, 4.0]}, "PBEsol's initial-state changes of the near atoms' lines, with no hole, eV": {"Si109 2p": 0.35, "Si129 2p": -0.48, "Si101 2p": -0.53, "Si121 2p": -0.49, "Ge99 2p": -0.71, "Ge120 2p": -0.71, "Si92 2p": -0.41, "Si131 2p": -0.24, "Si136 2p": -0.23, "Si116 2p": -0.24, "Si96 2p": -0.53, "Ge119 2p": -0.46, "Si117 2p": -0.48, "Si139 2p": -0.51, "Si132 2p": -0.48, "Si91 2p": -0.5, "Si141 2p": -0.35}}], "agreement_of_the_functionals_on_the_changes": {"margin": 0.1, "all methods": {"on_each_atom's_sign": {"agree": 3, "disagree": 0, "too_close_to_tell": 3}, "on_each_pair's_order": {"agree": 11, "disagree": 0, "too_close_to_tell": 4}}, "r²SCAN against HSE06": {"on_each_atom's_sign": {"agree": 3, "disagree": 0, "too_close_to_tell": 3}, "on_each_pair's_order": {"agree": 11, "disagree": 0, "too_close_to_tell": 4}, "mean_difference": -0.025, "mean_absolute_difference_as_percent_of_the_mean_size": 7.3, "mean_absolute_difference_in_changes_between_atoms_as_percent_of_their_mean_size": 10.4}, "PBEsol against HSE06": {"on_each_atom's_sign": {"agree": 3, "disagree": 0, "too_close_to_tell": 3}, "on_each_pair's_order": {"agree": 11, "disagree": 0, "too_close_to_tell": 4}, "mean_difference": 0.035, "mean_absolute_difference_as_percent_of_the_mean_size": 19.8, "mean_absolute_difference_in_changes_between_atoms_as_percent_of_their_mean_size": 23.1}}, "median minutes for one hole on 32 CPUs, with each functional starting from the last one's orbitals": {"PBEsol": 4.8, "r²SCAN": 7.8, "HSE06": 30.5}, "run_times": ["single points of the ground state in VASP, in PBEsol, then r²SCAN, then HSE06, 4 runs (239 to 240 atoms): 2,362 to 5,673 s each on 32 vCPUs (AMD EPYC).", "single points with a core hole in VASP, in PBEsol, then r²SCAN, then HSE06, 11 runs (239 to 240 atoms): 1,980 to 3,550 s each on 32 vCPUs (AMD EPYC, Intel Xeon).", "single points with a core hole in VASP, in PBEsol, then r²SCAN (239 atoms): 571 s on 32 vCPUs (AMD EPYC)."]}